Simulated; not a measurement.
{"formula": "TiS3", "space_group": "P2_1/m", "property": "the gap in a hybrid whose exact exchange follows the crystal's screening at every distance", "method": {"name": "a range-separated dielectric-dependent hybrid, starting from the crystal as relaxed in r²SCAN+rVV10", "program": "dft", "run_in": "DD-RSH-CAM", "in_general": "DD-RSH-CAM (Chen et al., 2018, Phys. Rev. Materials 2, 073803) has full exact exchange at short range, and at long range a share 1/ε∞, by r²SCAN. Elements beyond Ni bring spin–orbit coupling, except beside some lanthanides. Zero-point motion is omitted. On 37 semiconductors without O or Cu, at measured cells, its mean error was 0.16 eV, and plain HSE06's 0.22. Many oxides' gaps are 0.5 to 1 eV too wide. The DFT code gives the permittivity, the screening and the levels. Our own scripts fit the range, and find the band edges, taking levels between the k-mesh's points from a like hybrid of shorter range.", "caveats": ["Where a band edge is made of d levels whose shell isn't full, DD-RSH-CAM's gap can be far too wide: by 1 to 3 eV in the monoxides from MnO to NiO (Liu et al., 2020, J. Phys.: Condens. Matter 32, 015502). In our tests it is 0.7 eV too wide in TiO₂, whose shell is empty, and in LiCoO₂, whose cobalt has no moment, it is 6.5 eV where HSE06 gives 4.2."]}, "notes": ["Where a band edge is made of d levels whose shell isn't full, DD-RSH-CAM's gap can be far too wide: by 1 to 3 eV in the monoxides from MnO to NiO (Liu et al., 2020, J. Phys.: Condens. Matter 32, 015502). In our tests it is 0.7 eV too wide in TiO₂, whose shell is empty, and in LiCoO₂, whose cobalt has no moment, it is 6.5 eV where HSE06 gives 4.2."], "caution": "Some of these results are doubtful; see the notes after them.", "values": {"band_gap_by_DD-RSH-CAM_in_eV": 1.18, "excess_of_the_least_direct_gap_over_the_band_gap_by_DD-RSH-CAM_in_eV": 0.03, "electronic_permittivity_by_r²SCAN": 9.71, "inverse_range_of_the_screening_in_Å⁻¹": 1.34}, "structure": {"cell": {"a": 4.996, "b": 3.402, "c": 8.818, "beta": 97.44}, "sites": [["Ti", "2e", 0.2155, 0.25, 0.3476], ["S", "2e", 0.0293, 0.25, 0.822], ["S", "2e", 0.6227, 0.25, 0.8254], ["S", "2e", 0.7381, 0.25, 0.4498]], "relaxed_in": "r²SCAN+rVV10", "starting_structure": "a measured one from the Crystallography Open Database"}, "notes_on_the_results": {"notes": ["The DFT code calculated the crystal as relaxed in r²SCAN+rVV10, with no atom moved, and made its orbitals self-consistent in the dielectric-dependent hybrid DD-RSH-CAM. Here its share of exact exchange falls from 100% at short range to 10.3% at long range, and the rest is PBE's. The share is half way down when two electrons are 0.36 Å apart.", "The share at long range is the inverse of the electronic permittivity, which by perturbation theory in r²SCAN is 9.71, the mean of the principal values 6.45, 9.80 and 12.88. One share is a rough description of screening that differs so much by direction.", "The inverse range, μ = 1.34 Å⁻¹, is fitted to the screening, as calculated at 622 wavevectors in the random-phase approximation on r²SCAN's bands.", "Band gap in DD-RSH-CAM, without spin–orbit coupling: 1.18 eV, indirect, from Γ to the zone-boundary point k = (0, 0, 0.5). The least direct gap is 1.20 eV, at the zone-boundary point k = (0, 0, 0.5). Here k is in the reciprocal axes of the conventional cell."]}, "run_times": {"this_calculation": ["r²SCAN DFPT permittivity and Born charges with their ground state (8 atoms, 288 k-points, 1,152-point k-mesh for the field's response in a reduced basis): 3.0 min on 16 vCPUs (Intel Xeon).", "RPA@r²SCAN dielectric matrix at one q-point with its ground state (8 atoms, 4 k-points, 1,334 empty bands, 150 eV screening cutoff): 24 s on 16 vCPUs (Intel Xeon).", "DD-RSH-CAM single point (8 atoms, 120 k-points): 57 s on 16 vCPUs (Intel Xeon).", "DD-RSH-CAM's screened stand-in single point with band energies (8 atoms, 120 k-points, bands at 2 k-points): 65 s on 16 vCPUs (AMD EPYC).", "Together these used 86 vCPU-minutes."]}}